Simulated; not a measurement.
{"formula": "NaMgScCl6", "space_group": "P-31c", "property": "relaxed structure and formation energy", "method": {"name": "r²SCAN+rVV10", "program": "dft"}, "notes": ["A learned potential took the relaxation's first steps, and DFT finished it. No distortion of lower symmetry was looked for, except any that an order of spins or orbitals brings, so the crystal may be unstable against one.", "The hull is built from a list of measured and predicted phases of these elements, in the same method. Most of those were relaxed by a learned potential and then loosely by DFT, which in a few left the potential's cell as it was.", "In our tests the cohesive energies of 22 transition metals missed by 0.4 eV per atom on average, and a compound carries its elements' errors in proportion.", "The formation energy is relative to bcc Na, hcp Mg, hcp Sc (ferromagnetic in r²SCAN+rVV10, unlike the real metal; the moments lower that metal by about 40 meV per Sc atom) and Cl₂ molecules.", "Our list of phases has no other structure of this formula, so none was compared.", "The gap of a halide in r²SCAN+rVV10 is typically 25 to 35% too narrow, by our tests."], "values": {"formation_energy_eV_per_atom": -2.348, "energy_above_hull_meV_per_atom": 0, "cohesive_energy_eV_per_atom": 4.02, "band_gap_eV": 4.39, "gap_is_direct": false, "least_direct_gap_eV": 4.42, "density_g_per_cm3": 2.38, "volume_Å3_per_atom": 23.63, "magnetic_order": "none", "dimensions_of_bonding": 3, "is_polar": false, "nearest_neighbours_Å": {"Mg–Cl": 2.49, "Sc–Cl": 2.49, "Na–Cl": 2.79}, "neighbours": {"Na": "6 Cl at 2.79 Å [NaCl₆ octahedron]", "Mg": "6 Cl at 2.49 Å [MgCl₆ octahedron, angles 84 to 93°]", "Sc": "6 Cl at 2.49 Å [ScCl₆ octahedron, angles 85 to 93°]", "Cl": "1 Sc at 2.49 Å, 1 Mg at 2.49 Å and 1 Na at 2.79 Å"}, "shortest_distances_of_other_pairs_Å": {"Mg–Sc": 3.69}, "lowest_mixture_of_other_formulas": [{"formula": "Na3ScCl6", "space_group": "P2_1/c", "share_of_atoms": 0.37, "formation_energy_eV_per_atom": -2.299, "structure_is_from": "the Materials Project"}, {"formula": "MgCl2", "space_group": "R-3m", "share_of_atoms": 0.333, "formation_energy_eV_per_atom": -2.229, "structure_is_from": "the Materials Project"}, {"formula": "ScCl3", "space_group": "R-3", "share_of_atoms": 0.296, "formation_energy_eV_per_atom": -2.51, "structure_is_from": "the Materials Project"}], "energy_above_that_mixture_meV_per_atom": -10}, "structure": {"cell": {"a": 6.388, "c": 12.036}, "sites": [["Na", "2b", 0, 0, 0], ["Mg", "2c", "1/3", "2/3", 0.25], ["Sc", "2d", "2/3", "1/3", 0.25], ["Cl", "12i", 0.0006, 0.3581, 0.6331]], "relaxed_in": "r²SCAN+rVV10", "before_relaxation": {"source": "a calculated one from the Alexandria database", "space_group": "P-31c", "cell": {"a": 6.49, "c": 12.492}, "sites": [["Na", "2b", 0, 0, 0], ["Mg", "2c", "1/3", "2/3", 0.25], ["Sc", "2d", "2/3", "1/3", 0.25], ["Cl", "12i", 0.0017, 0.3627, 0.6365]]}}, "notes_on_the_results": {"notes": ["Through its 6 Cl, Na shares corners with 6 Mg and 6 Sc. Through its 6 Cl, Mg shares edges with 3 Sc, and corners with 6 Na. Through its 6 Cl, Sc shares edges with 3 Mg, and corners with 6 Na.", "The relaxed crystal is itself among the listed phases, one from Alexandria.", "No moments survive from a start with parallel spins.", "The band gap is indirect, from a point near k = (0.19, 0, 0) to L. The least direct gap lies at M. Here k is in the reciprocal axes of the conventional cell."], "on_the_method": {"known_error": "On compounds with a large volume per atom in our tests, it missed measured formation enthalpies by 0.06 eV per atom and volumes by 1.7% on average. Its competing phases and elements may have used any of our builds. Put on one zero, their energies agreed within 0.13 meV per atom in nine of ten, but about one magnetic run in fifty ended in another state."}}, "run_times": {"relaxation_and_ground_state": ["The learned potential PET-MAD, first guess at the structure, which DFT may not use (18 atoms): 12 s on 4 vCPUs (Intel Xeon).", "r²SCAN+rVV10 single point (18 atoms, 32 k-points, spin-polarised): 21 s on 4 vCPUs (Intel Xeon).", "r²SCAN+rVV10 single point (18 atoms, 108 k-points): 5 s on 16 vCPUs (AMD EPYC).", "r²SCAN+rVV10 relaxation (18 atoms, 32 k-points, 5 steps): 5 s on 16 vCPUs (AMD EPYC).", "r²SCAN+rVV10 single point with band energies, 2 runs (18 atoms, 32 k-points): 8 s (bands at 40 k-points) and 9 s (bands at 53 k-points) on 16 vCPUs (AMD EPYC).", "r²SCAN+rVV10 single point with band energies (18 atoms, 32 k-points, bands at 12 k-points): 14 s on 4 vCPUs (Intel Xeon).", "Together these used 10 vCPU-minutes."]}}